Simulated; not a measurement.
{"formula": "NpOCl2", "space_group": "Immm", "property": "electric field gradients and quadrupole couplings", "method": {"name": "r²SCAN+rVV10", "program": "dft", "known_error": "In our tests on 74 crystals, none a known magnet or with a U, 83 quadrupole couplings lay typically 10% from the measured ones, but small ones can be far off, and in four salts with nearly degenerate d orbitals Fe's Mössbauer splittings were mostly 1.6 to 3 times too large."}, "notes": ["The gradients are for atoms at rest. Vzz is the tensor's principal value of largest size. A coupling is the size of eQVzz/h, for the isotope's tabulated quadrupole moment Q (Stone, IAEA, INDC(NDS)-0833, 2021).", "Spin–orbit coupling is left out, which can move the gradients at and beside Np. In our tests it moved some heavy elements' by next to nothing, and Bi's in Bi₂Se₃ by over half.", "The gradients are those of the magnetic state, whose order, uneven filling of the orbitals or slight distortion can give a site a gradient or an asymmetry that the structure's symmetry forbids. Where it makes a site's atoms differ, the largest is given. An NQR line leaves out the hyperfine field of that order, which would split it.", "The remaining notes are on the crystal's structure and ground state.", "A partly filled 5f shell has several states in r²SCAN, and a calculation can end in one that is up to 0.1 eV per atom above the lowest, with another gap and another ranking of the magnetic orders. An order of the 5f electrons can distort a crystal far more here than it really does: in our tests it strained a cubic one by 3.5%.", "The ground state's moments on neptunium are the spins alone, without the orbital moments that spin–orbit coupling brings. The real moments on neptunium, and their order, may be quite different, or they may vanish.", "r²SCAN puts the filled 5f levels of neptunium too high and the empty ones too low, so the real gap may be much wider than r²SCAN's, as it was by 1.5 to 2 eV in our tests of three dioxides.", "With spin–orbit coupling a gap in r²SCAN+rVV10 is usually too narrow, so it needn't be nearer the real one than the gap without.", "r²SCAN+rVV10 can choose the wrong magnetic order, or give one to a crystal that really has none."], "caution": "The crystal's structure or ground state is in some doubt; see the notes after the results.", "values": {"sites": {"Np": {"Vzz_1e21_V_per_m2": null}, "O": {"Vzz_1e21_V_per_m2": 2.84, "asymmetry": 0.45, "isotope": "17O", "quadrupole_coupling_size_MHz": 1.76, "highest_NQR_line_MHz": 0.508}, "Cl": {"Vzz_1e21_V_per_m2": -6.33, "asymmetry": 0.5, "Vzz_axis": "along a", "isotope": "35Cl", "quadrupole_coupling_size_MHz": 12.5, "highest_NQR_line_MHz": 6.51}}}, "structure": {"cell": {"a": 4.12, "b": 4.237, "c": 10.906}, "sites": [["Np", "2a", 0, 0, 0], ["O", "2b", 0, 0.5, 0.5], ["Cl", "4j", 0.5, 0, 0.3408]], "relaxed_in": "r²SCAN+rVV10", "starting_structure": "a calculated one from the Open Quantum Materials Database"}, "ground_state": {"method": "r²SCAN+rVV10", "program": "dft", "energy_above_hull_meV_per_atom": 70, "magnetic_order": "antiferromagnetic", "kind_of_order_is_decided_in_this_method": false}, "notes_on_the_results": {"notes": ["In 10²¹ V/m², Vzz comes out as −50.4 (asymmetry 0.46) at Np. That isn't given as a value, since the f shell may be partly filled, and this calculation can't be relied on for which of its orbitals are filled.", "By Löwdin's projections, Cl's p orbital along the axis of Vzz holds 1.87 electrons, and the two across it 1.75 each on average. These counts move charge from anions to cations, so they compare only between sites with like neighbours, and to about 0.03 electron. In our tests an imbalance of under 0.2 electron followed the gradient poorly.", "The remaining notes are on the crystal's structure and ground state.", "The crystal's relaxation began in space group C2/m with 4 atoms in the primitive cell, and ended within 0.03 Å of the higher symmetry of space group Immm.", "The crystal lies 70 meV per atom above another structure of this formula, one built by analogy with a form of PaOCl₂, in space group Pbam.", "Its orders lie further apart than couplings of spins could put them, mostly by their fillings of the 5f orbitals, so the order is in doubt."]}, "run_times": {"this_property": ["r²SCAN+rVV10 single point with electric field gradients (8 atoms, 216 k-points, spin-polarised): 2.0 min on 16 vCPUs (Intel Xeon).", "r²SCAN+rVV10 single point (8 atoms, 216 k-points, spin-polarised): 45 s on 16 vCPUs (AMD EPYC).", "Together these used 45 vCPU-minutes."]}}